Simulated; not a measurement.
{"material": "Pm-3m Ni₃Ge(111) on Pm-3m PdCu₃(111)", "family": "joints between two conductors", "design": {"substrate": "PdCu3", "film": "Ni3Ge", "fit": 1}, "method": "One abrupt interface between two stoichiometric slabs in vacuum, at 0 K, with the film strained to the substrate. Indices are on the axes of each space group's standard setting. Each crystal was relaxed beforehand in r²SCAN+rVV10 in VASP. The learned potential PET-MAD ranked its faces and endings, and with D3 chose the arrangement, and but for magnetic metals and some other magnets set the film's thinning and inner displacements and each slab's far face, which DFT holds as they are. r²SCAN+rVV10 in our DFT code (PAW, 480 eV, dipole correction) relaxed up to 6 Å on each side of the interface, and the same atoms of each slab alone, for up to three pairs of endings. The values are those of the pair with the highest work of separation less the cost of its two cuts, which is the potential's less what the bare slabs gain in DFT.", "check_against_measurements": {"summary": "The works were compared with published values for 30 pairs. The 6 pairs of solid elements, whose values rest on estimated surface energies, were 0.27 J/m² off (root mean square), but the 24 of a metal on a carbide, nitride or boride, mostly measured as liquid drops and then raised by 28% (the median by which the solid metals' calculated surface energies exceed their liquids' measured surface tensions), were 1.3 J/m² too high on average, and their differences hardly beat predicting none (1.15 against 1.26 J/m²). The work functions of 41 faces, nearly all of elements, were 0.31 eV off, and 0.11 eV too low on average. Works between other compounds, and the distance, are unchecked. About a fifth of the library was added after this comparison: most of its magnets, ordered alloys and semimetals, every crystal of over 24 atoms, and those with Pr, Nd or a noble gas.", "properties": {"work of separation": {"bar": "missed, with an error in a change of 1.18 J/m², against a bar of 0.45 and 1.44 for predicting no change", "least_change_taken_as_resolved": "1.45 J/m²"}, "contact potential": {"bar": "missed, with an error in a change of 0.41 eV, against a bar of 0.30 and 0.82 for predicting no change", "least_change_taken_as_resolved": "0.45 eV"}}}, "warnings": ["Nothing tests how far the two crystals would react in time, or whether this interface could be grown. Other faces, endings or oxygen contents can give very different values."], "substrate": {"formula": "PdCu3", "space_group": "Pm-3m", "lattice_lengths_A": [3.665, 3.665, 3.665], "face": "(111)", "cells_in_the_ending": 1, "outer_planes_before_relaxing": "PdCu₃, PdCu₃ at 2.1 Å", "on_the_relaxed_bare_face": "each element's outermost atom lies at a depth of 0.0 Å for Pd and 0.1 Å for Cu", "bare_work_function_eV": 4.92}, "film": {"formula": "Ni3Ge", "space_group": "Pm-3m", "lattice_lengths_A": [3.523, 3.523, 3.523], "face": "(111)", "cells_in_the_ending": 1, "outer_planes_before_relaxing": "Ni₃Ge, Ni₃Ge at 2.0 Å", "on_the_relaxed_bare_face": "each element's outermost atom lies at a depth of 0.0 Å for Ge and 0.1 Å for Ni", "note": "The lattice lengths are the unstrained crystal's, and the bare levels the strained film's.", "bare_work_function_eV": 4.87}, "fit": "1 cell of Ni₃Ge(111) on 1 of PdCu₃(111), with [01-1] along [10-1], in 23.3 Å² and 48 atoms; the film is strained by +4.0% and +4.0% in the plane and −2.8% along its normal", "values": {"work_of_separation_J_per_m2": 3.81, "shortest_distance_across_A": 2.46, "contact_potential_eV": -0.05}, "standard_errors": {}, "definitions": {"work_of_separation_J_per_m2": "The energy to part the interface into two relaxed slabs, with the film still strained.", "shortest_distance_across_A": "The shortest distance between an atom of the substrate and one of the film.", "contact_potential_eV": "The film's work function less the substrate's, on the bare faces that join."}, "search": ["the learned potential PET-MAD, with D3's dispersion, relaxed 32 placings, and has a work of separation of 4.14 J/m² for this one", "PdCu₃ ends, before relaxing and in one cell of its face, in PdCu₃, PdCu₃ at 2.1 Å", "Ni₃Ge ends, before relaxing and in one cell of its face, in Ni₃Ge, Ni₃Ge at 2.0 Å"], "other_endings": [], "bonding": "shortest distance across 2.46 Å (Ni–Cu, the film's atom first); contacts within 1.17 times their covalent radii and 0.7 Å of both atoms' shortest: Ni–Cu 30.1 per nm² at 2.46–2.57 Å, Ge–Pd 4.3 per nm² at 2.52 Å, Ni–Pd 8.6 per nm² at 2.59 Å, Ge–Cu 8.6 per nm² at 2.62 Å", "structure": {"cell_A": [[5.183, 0.0, 0.0], [-2.592, 4.489, 0.0], [0.0, 0.0, 35.84]], "symbols": "Pd Cu Cu Cu Pd Cu Cu Cu Pd Cu Cu Cu Pd Cu Cu Cu Pd Cu Cu Cu Pd Cu Cu Cu Ni Ni Ni Ge Ni Ni Ni Ge Ni Ni Ni Ge Ni Ni Ni Ge Ni Ni Ni Ge Ni Ni Ni Ge", "substrate_atoms": 24, "positions_from_the_learned_potential_A": [[2.59, 1.5, 6.72], [-1.32, 3.76, 6.78], [-0.0, 1.47, 6.77], [1.32, 3.76, 6.77], [-0.0, 3.0, 8.84], [3.88, 0.76, 8.84], [2.59, 2.99, 8.84], [1.3, 0.76, 8.84], [0.0, 0.0, 10.93], [1.29, 2.25, 10.94], [-0.0, 4.49, 10.94], [-1.3, 2.25, 10.94], [2.6, 1.49, 13.03], [-1.3, 3.74, 13.03], [0.0, 1.49, 13.03], [1.29, 3.74, 13.03], [-0.01, 2.99, 15.12], [3.89, 0.74, 15.12], [2.59, 2.99, 15.11], [1.29, 0.75, 15.11], [-2.57, 4.48, 17.22], [1.29, 2.25, 17.21], [2.6, 0.04, 17.21], [3.86, 2.21, 17.21], [3.83, 2.27, 29.04], [2.55, 0.04, 29.03], [5.11, 0.04, 29.04], [1.23, 2.27, 29.12], [1.23, 0.78, 27.11], [2.52, 3.02, 27.12], [-0.06, 3.02, 27.11], [3.83, 0.78, 27.11], [1.24, 3.77, 25.16], [-0.06, 1.53, 25.15], [2.53, 1.52, 25.15], [-1.35, 3.77, 25.14], [3.83, 2.27, 23.19], [2.53, 0.03, 23.19], [5.12, 0.03, 23.18], [1.24, 2.27, 23.19], [1.24, 0.78, 21.22], [2.54, 3.02, 21.21], [-0.05, 3.02, 21.24], [3.83, 0.78, 21.2], [1.2, 3.76, 19.27], [-0.07, 1.57, 19.27], [2.52, 1.53, 19.23], [-1.32, 3.76, 19.3]], "relaxed_positions_A": [[2.59, 1.5, 6.72], [-1.32, 3.76, 6.78], [-0.0, 1.47, 6.77], [1.32, 3.76, 6.77], [-0.0, 3.0, 8.84], [3.88, 0.76, 8.84], [2.59, 2.99, 8.84], [1.3, 0.76, 8.84], [0.0, 0.0, 10.93], [1.29, 2.25, 10.94], [-0.0, 4.49, 10.94], [-1.3, 2.25, 10.94], [2.6, 1.49, 13.04], [-1.29, 3.74, 13.04], [0.0, 1.49, 13.04], [1.3, 3.74, 13.04], [0.0, 2.99, 15.14], [3.9, 0.74, 15.13], [2.59, 2.99, 15.14], [1.3, 0.75, 15.14], [-2.58, 4.48, 17.26], [1.29, 2.25, 17.25], [2.61, 0.04, 17.23], [3.86, 2.21, 17.23], [3.79, 2.29, 29.1], [2.51, 0.06, 29.1], [5.08, 0.06, 29.1], [1.2, 2.29, 29.18], [1.2, 0.8, 27.17], [2.49, 3.04, 27.18], [-0.09, 3.04, 27.17], [3.8, 0.81, 27.18], [1.2, 3.79, 25.22], [-0.09, 1.55, 25.21], [2.5, 1.55, 25.22], [-1.39, 3.8, 25.21], [3.79, 2.29, 23.24], [2.5, 0.06, 23.24], [5.08, 0.05, 23.23], [1.21, 2.29, 23.25], [1.21, 0.8, 21.26], [2.5, 3.03, 21.26], [-0.08, 3.04, 21.3], [3.8, 0.8, 21.24], [1.18, 3.77, 19.31], [-0.09, 1.58, 19.31], [2.5, 1.55, 19.26], [-1.34, 3.77, 19.33]], "largest_force_eV_per_A": 0.015}, "run_times": ["structure search with the learned potential PET-MAD and D3 (48 atoms): 79 s on 16 vCPUs (Intel Xeon).", "r²SCAN+rVV10 relaxation of a slab in our DFT code, 3 runs (24 to 48 atoms): 18 to 165 s each on 16 vCPUs (AMD EPYC, Intel Xeon).", "r²SCAN+rVV10 single point of a slab in our DFT code, 3 runs (24 to 48 atoms): 31 to 302 s each on 16 vCPUs (AMD EPYC, Intel Xeon)."]}